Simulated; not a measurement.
{"formula": "MnGe", "space_group": "P2_13", "property": "vacancy", "of": {"defect": "Mn vacancy", "charge": 0}, "method": {"name": "r²SCAN supercell, relaxed in a fixed cell", "program": "dft", "known_error": "In 25 pure metals the vacancy's energy was 0.3 eV from the measured one on average and up to 1.1 eV off; no alloy or metallic compound was checked, and of magnetic compounds only two oxides, whose O vacancies were 0.3 and 0.9 eV too high."}, "notes": ["It is in an antiferromagnetic supercell of 64 atoms that repeats every 9.7 Å.", "In the compound the chemical potential of Mn is at most its element's, and wherever it is lower, the vacancy costs less by as much.", "The remaining notes are on the crystal's structure and ground state.", "A real form can lie above another if it is made at high pressure or temperature. DFT can also misrank two forms, as r²SCAN puts rutile above anatase, and hcp Co above bcc.", "A non-collinear magnetic order, of which none was calculated, may be lower.", "r²SCAN can give a metal moments that are too large, or that the real one lacks, and can choose the wrong order.", "r²SCAN's large moments on Mn made several metals' volumes over 5% too large in our tests."], "caution": "The crystal's structure or ground state is in some doubt; see the notes after the results.", "values": {"formation_energy_with_its_atom_put_in_its_element_eV": 0.93, "the_same_with_no_atom_moved_eV": 1.24, "element_as": "antiferromagnetic δ-Mn (space group Im-3m, lower in r²SCAN than its usual form)", "change_of_net_moment_muB": 3.7}, "structure": {"cell": {"a": 4.855}, "sites": [["Mn", "4a", 0.3619, 0.3619, 0.3619], ["Ge", "4a", 0.6558, 0.6558, 0.6558]], "relaxed_in": "r²SCAN", "starting_structure": "a calculated one from the Materials Project"}, "ground_state": {"method": "r²SCAN", "program": "dft", "energy_above_hull_meV_per_atom": 88, "magnetic_order": "antiferromagnetic"}, "notes_on_the_results": {"notes": ["A magnetic order or a slight distortion makes its Mn atoms unlike, and this is the cheapest that was calculated.", "Relaxing moves the nearest atoms: 7 Ge by 0.02 to 0.22 Å inwards; 4 Mn by 0.03 Å outwards on average.", "A learned potential (PET-OMat) gave DFT its first guesses, and found no other low minimum by pushing the atoms around this vacancy. Also relaxed: another Mn, 0.12 eV higher (its largest move is Ge's 0.21 Å).", "The remaining notes are on the crystal's structure and ground state.", "Another structure of this formula, one built by analogy with a form of NiGe, in space group P6_3/mmc, lies 57 meV per atom below the crystal.", "In its magnetic order, a distortion strains the crystal by up to 1.0% and shifts atoms by up to 0.04 Å, which is averaged out in the structure that is given."]}, "run_times": {"this_property": ["The learned potential PET-OMat, relaxations of a supercell with a vacancy (63 atoms, 2 defect positions): 32 s on 16 vCPUs (AMD EPYC).", "r²SCAN relaxation in a fixed cell, 3 runs (16 k-points, spin-polarised): from 2.3 min (64 atoms, 4 steps) to 3.7 min (63 atoms, 5 steps) on 16 vCPUs (AMD EPYC), summing to 8.7 min.", "r²SCAN single point, 5 runs (spin-polarised): from 50 s (16 atoms, 576 k-points) to 11 min (63 atoms, 144 k-points) on 16 vCPUs (AMD EPYC), summing to 23 min.", "r²SCAN single point (16 atoms, 64 k-points, spin-polarised): 27 s on 4 vCPUs (AMD EPYC).", "Together these used 8.7 vCPU-hours.", "Its runs, timed or not, include those on the perfect crystal, but not any shared ones behind its element's energy."]}}